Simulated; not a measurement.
{"property": "formation energy and charge levels of a defect in a 2D semiconductor or insulator", "host": "monolayer PtSe₂ (1T)", "formula": "PtSe2", "defect": "Co on a site of Pt", "symbol": "Co_Pt", "series": ["Atoms on a site of Pt, in monolayer PtSe₂, with what is put in changing", "Monolayers with Co on the site of a cation, with the host changing"], "method": "Plane-wave PAW DFT in our DFT code, on a free-standing monolayer that repeats only in its plane, with no symmetry and no vibrations. r²SCAN+rVV10 made 67 rough relaxations in a cell of 36 sites at one k-point, from different sites, remade bonds, random moves and net spins, and from the lowest neutral shapes among 120 relaxations in the learned potential PET-MAD and in another. r²SCAN+rVV10 relaxed the lowest few at each charge in the main cell of 75 sites at Γ, and HSE06, which has no dispersion here, relaxed the lowest few of those, and each charge's shape at the next. r²SCAN+rVV10 also tried HSE06's lowest. rev-vdW-DF2 relaxed only r²SCAN+rVV10's lowest, or failing that HSE06's. Each of these three functionals has its own lattice, which is held. Forces were brought under 0.025 eV/Å. The charges from −2 to +2 were tried. The screened hybrid is a single point on HSE06's structure. It is r²SCAN with a share of exact exchange that follows the sheet's calculated screening, from 6% at short range to 100% at long range. Spin–orbit coupling is only in the values that name it, which are single points with any moment along the normal. Each listed charge's lowest state in the main cell was tested by our DFT code's search for lower electronic states. A charged cell is corrected to a lone defect by our own form of the dielectric-slab correction (after Komsa and others, Phys. Rev. X 4, 031044), with r²SCAN+rVV10's static polarisabilities and the far atoms' potentials.", "lab_check_and_known_error": "This kind missed its lab check for levels, sites and ionisation energies, and passed it for the type of doping. The levels were measured by tunnelling in Mo and W dichalcogenides on substrates, while these sheets are free, and are themselves uncertain by 0.1 to 0.35 eV. With spin–orbit shifts added, HSE06's one-electron levels missed 21 measured depths by 0.30 eV on average (14% of the gap, against a mark of 10%), mostly by being shallower, and ordered 87% of clearly different pairs rightly. Its charge transition levels missed 12 by 0.29 eV (15%), the screened hybrid's by 0.27 (14%), and both ordered only 55% rightly. HSE06 had the measured type of doping in 24 of 26 cases, and the site, shape or spin in 10 of 14, some of them measured on thicker crystals, and two hosts' ionisation energies missed by 3% on average. Before doubtful measurements were set aside those were 25 of 29, 10 of 15 and, for three hosts, 6%. No formation energy was checked against a measurement. In r²SCAN+rVV10, and mostly in Mo and W dichalcogenides, a cell about twice as large moved formation energies and levels by 0.02 eV on average (under 1% of the mean energy or gap), though a shallow carrier's can move by 0.2. In that functional VASP repeated 49 formation energies to 0.02 eV on average (0.7% of their mean size), and 99 levels to under 0.01 eV (0.3% of the gap). In 59 cases from across this kind, a search with three times the starts found an HSE06 state that was over 0.1 eV lower (4% of a typical gap) at 10 of 195 charges, by up to 0.85 eV, though at none in a Mo or W dichalcogenide.", "definitions": "A defect counts as named while its guests stay near their sites and no other atom leaves its own by most of a bond. Other defects of the same atoms, such as swaps, weren't searched in full. Charge transition levels are thermodynamic, between the lowest shapes and spins found at each charge, and include the weakly screened energy of charging a sheet in vacuum. Of the band gaps, only the screened hybrid's and G₀W₀'s have that energy too, so a level just beyond another method's edge (a negative depth) can be inside a free sheet's gap. The screened hybrid's depths can be a few tenths of an eV too large, as its gap is mostly wider than G₀W₀'s and lacks spin–orbit coupling. A substrate or a dielectric would narrow the gap, and make donors and acceptors shallower. A carrier spreads over the cell if its mean weight on the outer half of the atoms is over 60% of that on all. A charge that is only such a carrier isn't counted, and a method that doesn't hold a charge has no value for its levels. A defect that is positive at mid-gap acts as a donor, and one that is negative as an acceptor, while a neutral one may still be a deep trap. There two charges are given where a level lies within 0.1 eV, and a neutral defect's spread carrier counts as given up. The screening length is 2π times the in-plane polarisability. One-electron levels are Kohn–Sham eigenvalues above that method's valence band, aligned by the far atoms with no charge correction. They're among the ten bands on either side of the last filled one, less those that spread over the cell. Without spin or spin–orbit coupling each holds two electrons. HSE06's solid reservoirs have r²SCAN+rVV10's cells, which are scaled to its own minimum unless they hold layers, chains or molecules. In a limit that is rich in one of the host's elements, the monolayer sets the other's, and no further compound is considered. A method in which the monolayer is unstable against its elements has no such limits. Heights count from the bent sheet, and nearest atoms are in Å from the defect's middle, with z along the normal. Moments are Hirshfeld's. A small v is a vacancy.", "notes": ["HSE06 suits metals poorly, so its formation energies that rest on metallic Pt are less sure, though the levels don't rest on that. In HSE06, r²SCAN+rVV10 and rev-vdW-DF2 that metal has a cohesion of about 4.9, 6.1 and 5.9 eV an atom.", "The functionals differ over magnetic metals, and HSE06 suits them least, so formation energies from metallic Co are less sure, though the levels don't rest on that. In HSE06, r²SCAN+rVV10 and rev-vdW-DF2 that metal has 2.0, 1.7 and 1.6 μB, and a cohesion of 3.2, 4.9 and 5.2 eV an atom.", "Co_Pt(0) has opposed moments in HSE06, which favours them, so it may be a broken-symmetry stand-in for the true spin state. Its largest moment is 1.8 μB there, and 1.2 in r²SCAN+rVV10.", "Co_Pt(0) ended with other moments in rev-vdW-DF2 than it started with.", "At the charge +2, r²SCAN+rVV10 didn't hold a further hole at the defect.", "In HSE06 the level to the charge +1 lies well inside the valence band, and isn't listed.", "At the charge -2, r²SCAN+rVV10 didn't hold a further electron at the defect."], "host_values": {"lattice_constants_Å": {"HSE06": [3.692], "r²SCAN+rVV10": [3.684], "rev-vdW-DF2": [3.719]}, "bonds_in_HSE06_Å": {"Pt–Se": [2.5]}, "band_gap_eV": {"HSE06": 1.98, "screened hybrid": 2.47, "r²SCAN+rVV10": 1.57, "rev-vdW-DF2": 1.3, "r²SCAN+rVV10 with spin–orbit coupling": 1.4, "G₀W₀ from r²SCAN, on HSE06's structure": 2.35}, "valence_band_from_the_vacuum_eV": {"HSE06": -6.13, "screened hybrid": -6.44, "r²SCAN+rVV10": -5.95, "rev-vdW-DF2": -5.86, "r²SCAN+rVV10 with spin–orbit coupling": -5.75}, "static_screening_length_in_r²SCAN+rVV10_Å": 45.9, "formation_energy_eV_per_formula_unit": {"HSE06": -1.55, "r²SCAN+rVV10": -1.06, "rev-vdW-DF2": -0.88}}, "formation_energy_when_neutral_eV": {"from hcp Co and fcc Pt": {"HSE06": 1.07, "r²SCAN+rVV10": 0.94, "rev-vdW-DF2": 0.88}, "on the two limits": "They are lower bounds, since a guest's own compounds with the host's elements may form first, which can raise them by several eV.", "Pt-rich, with Co from hcp Co": {"HSE06": 1.07, "r²SCAN+rVV10": 0.94, "rev-vdW-DF2": 0.88}, "Se-rich, with Co from hcp Co": {"HSE06": -0.48, "r²SCAN+rVV10": -0.12, "rev-vdW-DF2": 0.01}}, "charge_with_the_Fermi_level_at_mid_gap": {"HSE06": "0 or -1", "screened hybrid": "0 or -1", "r²SCAN+rVV10": "-1", "rev-vdW-DF2": "-1"}, "charges_stable_within_the_gap": {"HSE06": [0, -1], "screened hybrid": [0, -1]}, "charge_transition_levels": [{"transition": "(0/-1)", "from_the_vacuum_eV": {"HSE06": -5.22, "screened hybrid": -5.3, "r²SCAN+rVV10": -5.29, "rev-vdW-DF2": -5.33, "r²SCAN+rVV10 with spin–orbit coupling": -5.28}, "above_the_valence_band_eV": {"HSE06": 0.91, "screened hybrid": 1.14, "r²SCAN+rVV10": 0.66, "rev-vdW-DF2": 0.53, "r²SCAN+rVV10 with spin–orbit coupling": 0.47}, "below_the_conduction_band_eV": {"HSE06": 1.07, "screened hybrid": 1.33, "r²SCAN+rVV10": 0.92, "rev-vdW-DF2": 0.77, "r²SCAN+rVV10 with spin–orbit coupling": 0.93}}], "agreement_of_the_methods": "HSE06, r²SCAN+rVV10 and rev-vdW-DF2 agree on the sign of the formation energy from the elements, and span 0.19 eV, or 18% of the largest. HSE06, screened hybrid, r²SCAN+rVV10 and rev-vdW-DF2 agree on its charge at mid-gap, though a level lies close to there. From the vacuum, the 4 functionals' (0/-1) levels span 0.11 eV, or 6% of HSE06's gap.", "states": [{"charge": 0, "method": "HSE06", "net_spin_μB": 1, "structure": "One Co lies on a site of Pt, with 6 Se at 2.45 Å.", "largest_moments_μB": ["Co 1.76", "Se -0.13", "Se -0.13", "Se -0.13", "Se -0.12", "Se -0.12", "Se -0.12"], "Bader_charges_e": ["Co +0.73"], "one_electron_levels_in_the_gap_eV": {"HSE06": ["0.00: up, filled, 91% on Se, 6% on Pt", "1.31 (×2): up, empty, 72% on Se, 18% on Co, 10% on Pt", "1.91: down, empty, 44% on Se, 31% on Pt, 25% on Co"], "r²SCAN+rVV10 with spin–orbit coupling": ["0.44: empty", "1.07 (×2): empty"]}, "nearest_atoms": ["Co 0.00 0.00 0.00", "Se 1.81 -1.04 1.28", "Se 0.00 -2.09 -1.28", "Se -1.81 1.04 -1.28", "Se 0.00 2.09 1.28", "Se 1.81 1.04 -1.28", "Se -1.81 -1.05 1.28", "Pt -1.84 3.18 0.00", "Pt 3.68 0.00 0.00", "Pt -3.68 0.00 0.00", "Pt 1.84 -3.18 0.00", "Pt 1.84 3.18 0.00", "Pt -1.84 -3.19 0.00"], "next_states_found": [{"higher_by_eV": {"HSE06": 0.54}, "net_spin_μB": 3, "structure": "One Co lies 0.12 Å along the normal and 0.12 Å sideways from a site of Pt, with 5 Se at 2.44 (×4) and 2.59 Å. From it, that site's other neighbours are 1 Se at 3.00 Å."}]}, {"charge": -1, "method": "HSE06", "net_spin_μB": 0, "structure": "One Co lies on a site of Pt, with 6 Se at 2.41 Å.", "Bader_charges_e": ["Co +0.62"], "one_electron_levels_in_the_gap_eV": {"HSE06": ["0.10: filled, 91% on Se, 6% on Pt", "0.13 (×2): filled, 87% on Se, 11% on Pt"], "r²SCAN+rVV10 with spin–orbit coupling": ["0.02 (×2): filled", "0.14 (×2): filled"]}, "charge_correction_eV": 0.76, "nearest_atoms": ["Co 0.00 0.00 0.00", "Se 0.00 -2.05 -1.27", "Se 1.77 1.02 -1.27", "Se 1.77 -1.02 1.27", "Se -1.77 1.02 -1.27", "Se 0.00 2.05 1.27", "Se -1.77 -1.02 1.27", "Pt -1.83 3.17 0.00", "Pt 1.83 -3.17 0.00", "Pt 3.66 0.00 0.00", "Pt 1.83 3.17 0.00", "Pt -1.83 -3.17 0.00", "Pt -3.65 0.00 0.00"], "next_states_found": [{"higher_by_eV": {"HSE06": 0.31}, "net_spin_μB": 2, "structure": "One Co lies on a site of Pt, with 6 Se at 2.46 (×4) and 2.66 (×2) Å."}]}], "run_times": ["r²SCAN+rVV10 single point in our DFT code (36 atoms): 16 s on 4 vCPUs (AMD EPYC).", "r²SCAN+rVV10 rough relaxations of the search, up to eight in turn, in our DFT code, 19 runs (36 atoms): 23 to 3,678 s each on 4 vCPUs (AMD EPYC, Intel Xeon).", "relaxations with a learned potential, and not DFT (36 atoms): 3 s on one shared H100.", "relaxations with the learned potential PET-MAD, and not DFT (36 atoms): 71 s on 16 vCPUs (AMD EPYC).", "r²SCAN+rVV10 single point in our DFT code, 5 runs (75 atoms): 33 to 140 s each on 16 vCPUs (AMD EPYC).", "r²SCAN+rVV10 relaxation in our DFT code, 12 runs (75 atoms): 71 to 1,144 s each on 16 vCPUs (AMD EPYC, Intel Xeon).", "HSE06 single point in our DFT code (75 atoms): 15 s on one H200.", "HSE06 relaxation in our DFT code, 9 runs (75 atoms): 15 to 39 s each on one H200.", "HSE06 search for a lower electronic state in our DFT code, 3 runs (75 atoms): 45 to 50 s each on one H200.", "r²SCAN+rVV10 search for a lower electronic state in our DFT code, 3 runs (75 atoms): 319 to 1,052 s each on 16 vCPUs (AMD EPYC).", "screened hybrid single point in our DFT code (75 atoms): 23 s on one H200.", "screened hybrid single point with a search for a lower electronic state in our DFT code, 3 runs (75 atoms): 39 to 151 s each on one H200.", "rev-vdW-DF2 single point in our DFT code (75 atoms): 21 s on 16 vCPUs (AMD EPYC).", "rev-vdW-DF2 relaxation with a search for a lower electronic state in our DFT code, 3 runs (75 atoms): 40 to 206 s each on 16 vCPUs (AMD EPYC).", "r²SCAN+rVV10 spin–orbit single point in our DFT code (75 atoms): 12 s on one H100.", "r²SCAN+rVV10 spin–orbit single point with a search for a lower electronic state in our DFT code, 3 runs (75 atoms): 17 to 70 s each on one H200."]}